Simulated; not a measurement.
{"formula": "AcCrAsO6", "space_group": "C2", "property": "refractive index and optical absorption", "method": {"name": "r²SCAN+U by independent particles, moved to HSE06's gap, without excitons, local fields, phonons or spin–orbit coupling", "program": "dft", "known_error": "We have no test on magnets, and in our tests on 54 other crystals with direct gaps over 1.2 eV, it missed the refractive index measured below the gap by 3% on average."}, "notes": ["The onsets share the error of HSE06's gap. In our tests on 44 magnetic insulators of 3d metals, HSE06 missed the measured gap, mostly an edge of absorption, by 0.7 eV on average, and was usually too wide.", "The remaining notes are on the crystal's structure and ground state.", "In our tests on oxides, the gap in r²SCAN with a U missed measured ones by 0.5 eV on average, and was about as often too wide as too narrow.", "r²SCAN+U can choose the wrong magnetic order, or give one to a crystal that really has none.", "With a U, an order of the d orbitals can distort a crystal far more than it really does."], "caution": "Some of these results are doubtful; see the notes after them.", "values": {"refractive_index_at_long_wavelengths": 2.02, "electronic_permittivity": 4.06, "refractive_index_at_589_nm": 2.08, "refractive_index_at_589_nm_by_polarisation": {"at 32° from c": 1.99, "along b": 2.09, "at 34° from a": 2.15}, "birefringence_at_long_wavelengths": 0.133, "birefringence_at_589_nm": 0.161, "abbe_number": 18, "onset_of_direct_absorption_at_1_per_μm_eV": 2.83, "onset_above_band_gap_eV": 0.02, "onset_of_direct_absorption_at_10_per_μm_eV": 3.97, "direct_absorption_at_589_nm_per_μm": 0, "efficiency_of_an_ideal_solar_cell_0.5_μm_thick_by_direct_absorption_percent": 5.5}, "structure": {"cell": {"a": 5.066, "b": 8.555, "c": 5.362, "beta": 91.54}, "sites": [["Cr", "2a", 0, 0, 0], ["Ac", "2b", 0, 0.3297, 0.5], ["As", "2a", 0, 0.6579, 0], ["O", "4c", 0.1145, 0.8189, 0.1951], ["O", "4c", 0.1846, 0.5205, 0.1966], ["O", "4c", 0.2045, 0.1298, 0.1995]], "relaxed_in": "r²SCAN+U (U = 1 eV on Cr)", "starting_structure": "a calculated one from the Alexandria database"}, "ground_state": {"method": "r²SCAN+U", "program": "dft", "energy_above_hull_meV_per_atom": 88, "magnetic_order": "antiferromagnetic"}, "notes_on_the_results": {"notes": ["Every transition is moved up by 1.64 eV, which makes the least direct gap 2.80 eV, as in HSE06. That is also its band gap.", "The transition across r²SCAN+U's least direct gap is weak: its Kane energy 2|p|²/m is 0.03 eV, as a mean over polarisations. No transition at that point up to 3.0 eV higher has a mean Kane energy of 1 eV.", "Some polarisation reaches 1 per μm at 2.80 eV, and at 2.90 eV all of them do, a spread of 0.10 eV. The first polarisation lies at 10° from a and the last nearly perpendicular to the ab plane, 88° apart.", "Up to 10 eV, the mean ε₂, smoothed by 0.1 eV, has 5 peaks, of which the lowest in energy and the most prominent are 0.55 at 3.0 eV, 1.5 at 4.2 eV, 4.0 at 7.0 eV and 4.2 at 7.8 eV.", "Sunlight (AM1.5G) offers 3.1 mA/cm² above the band gap of 2.80 eV, of which a film 500 nm thick on a mirror, with no reflection at its front, absorbs 2.4. With only the radiative loss of a perfect absorber with that gap, a film's efficiency would be 5.5%. That is as uncertain as the absorption near the edge.", "The shift exceeds the gap that it corrects, so the strength of the absorption near the edge is uncertain. Where that absorption is strong, the index is uncertain too, even at long wavelengths. In a magnet one shift for all transitions is crude, and those within an ion's own shell, which colour many such crystals, are missing.", "The remaining notes are on the crystal's structure and ground state.", "The crystal's relaxation began in space group P312 with 9 atoms in the primitive cell, and didn't keep that symmetry."]}, "run_times": {"this_property": ["HSE06 single point with band energies (36 atoms, 12 k-points, bands at 1 k-point, spin-polarised): 83 s on 32 vCPUs (Intel Xeon).", "r²SCAN+U single point with independent-particle optics, 2 runs (36 atoms, 96 k-points, spin-polarised): 3.6 min (1 k-point for the optics, 114 empty bands) and 2.0 h (170 empty bands, k·p interpolation between the k-points) on 16 vCPUs (Intel Xeon).", "Together these used 33 vCPU-hours."]}}